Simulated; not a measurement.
{"formula": "Ag2HgGeTeSe3", "space_group": "Cm", "property": "point defect", "of": {"defect": "Te vacancy"}, "method": {"name": "HSE06 supercell at one k-point, with the atoms held where r²SCAN+rVV10 left them after a search in PBEsol, and corrected for its size", "program": "VASP 6.6.1, with our DFT code for the band gap and the permittivities, and pydefect 0.10.1 for the correction", "known_error": "Seven anion vacancies' levels were 0.5 eV from measured ones on average; those tests had no host whose gap r²SCAN closes."}, "notes": ["The remaining notes are on the crystal's structure and ground state.", "r²SCAN+rVV10 puts Cu's and Ag's filled d levels too high, so such a compound's gap is typically 0.6 to 1.1 eV too narrow, and can close."], "caution": "Some of these results are doubtful; see the notes after them.", "structure": {"cell": {"a": 8.58, "b": 8.348, "c": 7.34, "beta": 124.38}, "sites": [["Ag", "4b", 0, 0.2219, 0], ["Hg", "2a", 0.4382, 0, 0.4843], ["Ge", "2a", 0.9499, 0, 0.4815], ["Te", "2a", 0.3164, 0, 0.7618], ["Se", "2a", 0.8292, 0, 0.7017], ["Se", "4b", 0.3602, 0.2722, 0.2441]], "relaxed_in": "r²SCAN+rVV10", "starting_structure": "a calculated one from the Open Quantum Materials Database"}, "values": {"host_band_gap_eV": 0.39, "stable_charges": [0], "further_charges_may_be_stable": true, "transition_levels": []}, "ground_state": {"method": "r²SCAN+rVV10", "program": "our DFT code", "energy_above_hull_meV_per_atom": 30, "magnetic_order": "none"}, "notes_on_the_results": {"notes": ["Charges from +2 to 0 were calculated, in a supercell of 48 atoms whose images lie 11.2 Å apart. There, at one mean-value k-point, away from Γ, VASP relaxed six defect structures with PBEsol, and then, with r²SCAN+rVV10, the best at each charge that the defect held. A relaxation stops, often at its first step in the second functional, once it is predicted to gain under 4 meV more in the first or 8 meV in the second, and that gain is counted. One that runs out of steps may have up to 50 meV left. The size correction (after Kumagai and Oba) uses a static permittivity taken as 12.7 to 17.7 by axis. In our DFT code's perturbation theory with r²SCAN a polar vibration is too near zero in frequency to fix the permittivity, and that vibration is taken as real and very soft. That functional gives this crystal next to no gap, so the permittivity is a rough one, from a coarse k-mesh that avoids the points of high symmetry.", "VASP then ran HSE06 on one of the defect's structures and on the perfect cell, with the atoms held. Those are the states that were stable in r²SCAN or might become so, and the hybrid hasn't tested any other charge. The valence-band top is the perfect cell's highest level, moved by r²SCAN's step from its k-point to the true top, and the gap of 0.4 eV is HSE06's by our DFT code. Spin–orbit coupling is left out, and may narrow that gap by up to a few tenths of an eV.", "The defect is neutral at every Fermi level, with no level found in the gap. No positive state was found to be stable in the gap. No negative state was found to be stable in the gap.", "Counting from the valence-band top, the study from r²SCAN+rVV10's energies, in the same gap, has no level in the gap.", "At a charge of 0, its nearest Ge (at first 2.61 Å away) moves about 0.35 Å inwards, its nearest Hg (at first 2.76 Å away) moves about 0.85 Å outwards, and its 2 nearest Ag (at first 2.80 Å away) move about 0.5 Å outwards.", "No run was made at a negative charge, since the search stops where PBEsol shows no level of the defect's own for more electrons, so such a state isn't ruled out.", "In r²SCAN+rVV10 the crystal's bands meet or nearly do, so its step to the valence-band top is rough.", "The remaining notes are on the crystal's structure and ground state.", "The crystal's relaxation moved far from the starting structure."]}, "run_times": {"this_property": ["Our DFT code, r²SCAN single point (8 atoms, 45 k-points): 9 s on 4 vCPUs (AMD EPYC).", "Our DFT code, r²SCAN single point (8 atoms, 384 k-points): 16 s on 16 vCPUs (AMD EPYC).", "Our DFT code, r²SCAN single point with band energies (8 atoms, 200 k-points, bands at 303 k-points): 32 s on 16 vCPUs (AMD EPYC).", "Our DFT code, r²SCAN single point with band energies, 3 runs (8 atoms): from 10 s (100 k-points, bands at 4 k-points) to 26 s (200 k-points, bands at 16 k-points) on 4 vCPUs (AMD EPYC), summing to 61 s.", "Our DFT code, HSE06 single point with band energies, 3 runs (8 atoms, 75 k-points): from 2.4 min (bands at 3 k-points) to 2.9 min (bands at 5 k-points) on 16 vCPUs (AMD EPYC), summing to 8.0 min.", "Our DFT code, HSE06 single point (8 atoms, 75 k-points): 1.9 min on 16 vCPUs (AMD EPYC).", "Our DFT code, r²SCAN DFPT permittivity and Born charges with their ground state (8 atoms, 36 k-points): 2.4 min on 16 vCPUs (AMD EPYC).", "Our DFT code, r²SCAN DFPT Γ-point phonons with their ground state (8 atoms, 36 k-points): 12 min on 16 vCPUs (AMD EPYC).", "pydefect, finite-size charge corrections, 3 runs: 2 to 3 s each on 4 vCPUs, summing to 7 s.", "Its runs, timed or not, include those on the perfect crystal, and the semilocal search for the defect's structures."]}}